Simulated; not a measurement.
{"formula": "TiVTe4", "space_group": "C2/m", "property": "Bader charges", "method": {"name": "r²SCAN+rVV10, with Bader's analysis of the density", "program": "our DFT code", "known_error": "In our tests on over 100 crystals, our DFT code's and VASP's mean charges of an element differed by 0.01 e in the median, and by about 0.3 e at most, in perchlorates, where our DFT code's match a calculation with all the electrons."}, "notes": ["A Bader charge is not an oxidation state: in a salt it's usually smaller, and in an alloy it also counts how the atoms share the space.", "Our own script averages the atoms' charges, and gives any maximum of the density on a bond between two like atoms of a non-metal or metalloid to those atoms.", "Electrons between the atoms, as in an electride, count as an atom's unless the density has a maximum there.", "The values leave out spin–orbit coupling.", "The remaining notes are on the crystal's structure and ground state.", "r²SCAN+rVV10 can give a metal moments that are too large, or that the real one lacks, and can choose the wrong order."], "caution": "The crystal's structure or ground state is in some doubt; see the notes after the results.", "values": {"mean_charges_e": {"Ti": 1.47, "V": 1.15, "Te": -0.65}, "mean_basin_volumes_Å3": {"Ti": 10.8, "V": 11.7, "Te": 34.3}}, "structure": {"cell": {"a": 14.683, "b": 3.724, "c": 6.493, "beta": 115.92}, "sites": [["Ti", "2a", 0, 0, 0], ["V", "2d", 0, 0.5, 0.5], ["Te", "4i", 0.1275, 0, 0.4625], ["Te", "4i", 0.371, 0, 0.0393]], "relaxed_in": "r²SCAN+rVV10", "starting_structure": "a calculated one from the Alexandria database"}, "ground_state": {"method": "r²SCAN+rVV10", "program": "our DFT code", "energy_above_hull_meV_per_atom": 48, "magnetic_order": "antiferromagnetic", "kind_of_order_is_decided_in_this_method": false}, "notes_on_the_results": {"notes": ["The remaining notes are on the crystal's structure and ground state.", "The magnetic order is undecided, since the lowest states are too close to rank with confidence."]}, "run_times": {"this_property": ["Our DFT code, r²SCAN+rVV10 single point with Bader charges (12 atoms, 324 k-points, spin-polarised): 54 s on 16 vCPUs (AMD EPYC)."]}}